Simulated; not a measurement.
{"material": "amorphous Si₉₁H₉ at 2.364 g/cm³", "nominal_atomic_percent": {"H": 9.0, "Si": 91.0}, "how_its_cells_were_made": "Learned potentials (NEPs) cooled 6 melts of about 110 atoms (starting temperature 2000 to 2100 K) at 4.4 to 280 K/ps, at the stated density. Of several coolings of each, the amorphous one of lowest energy was annealed by the learned potential PET-MAD. The amorphous ones were 5 from NEP89 and 1 from the NEP fitted to PBEsol. VASP, in r²SCAN+rVV10 without spin, then relaxed each glass's atoms at 0 K. Springs hindered gas molecules from forming while it was hot. The density is an input. So fast a quench leaves far more dangling bonds than a real film has, and the composition may really crystallise or unmix.", "cell": "Number 6 of 6. One cell's values scatter about the glass's.", "atoms_in_the_cell": {"H": 10, "Si": 100}, "structure": {"method": "A learned potential's quench, last relaxed in r²SCAN+rVV10 by our DFT code.", "cubic_cell_side_angstrom": 12.557, "positions_angstrom": {"H": [[5.13, 1.18, 3.7], [5.08, 8.43, 3.75], [2.25, 9.18, 8.43], [1.11, 1.58, 6.71], [2.37, 0.12, 4.65], [3.05, 0.67, 6.42], [3.29, 2.79, 5.27], [4.04, 10.21, 3.03], [7.21, 12.32, 3.05], [4.97, 12.23, 2.17]], "Si": [[2.43, 4.16, 8.15], [3.06, 6.36, 8.54], [8.9, 9.15, 2.92], [10.68, 5.54, 2.67], [1.66, 4.7, 2.54], [12.45, 2.42, 6.75], [1.64, 11.61, 1.58], [8.19, 5.39, 10.84], [7.11, 5.93, 3.96], [2.55, 9.46, 5.68], [0.27, 8.25, 0.83], [4.55, 11.4, 8.3], [2.51, 10.0, 11.24], [7.34, 11.1, 12.44], [2.23, 7.26, 6.47], [5.87, 4.83, 10.6], [1.62, 6.76, 10.3], [8.01, 3.75, 1.57], [7.2, 0.42, 6.4], [5.31, 11.02, 2.96], [2.26, 1.51, 11.13], [9.06, 3.29, 7.65], [8.82, 5.54, 8.57], [0.66, 10.65, 6.36], [0.81, 7.93, 3.11], [9.72, 10.37, 6.53], [4.55, 10.36, 10.31], [5.79, 4.14, 6.57], [5.59, 2.68, 9.64], [4.86, 2.46, 3.01], [0.13, 4.39, 7.88], [9.49, 7.25, 1.69], [2.78, 6.68, 2.81], [12.49, 1.81, 10.85], [4.59, 4.68, 12.54], [6.18, 11.23, 5.12], [12.54, 5.49, 11.32], [5.23, 11.97, 11.87], [12.34, 8.0, 9.55], [10.2, 11.02, 10.21], [0.84, 11.83, 8.34], [10.27, 3.72, 1.0], [7.97, 9.61, 5.12], [6.12, 1.58, 11.61], [0.88, 1.18, 2.03], [7.53, 6.05, 1.74], [0.2, 6.06, 6.18], [6.53, 8.32, 6.48], [3.5, 6.06, 4.96], [0.69, 4.24, 0.5], [11.72, 3.09, 4.71], [6.87, 2.42, 7.67], [6.83, 11.81, 8.36], [1.79, 10.06, 3.4], [10.81, 7.27, 5.97], [4.03, 6.83, 0.84], [9.17, 7.32, 11.92], [11.44, 7.53, 11.64], [9.51, 0.07, 6.18], [7.29, 9.54, 8.38], [8.45, 1.61, 11.39], [10.89, 10.32, 3.22], [5.42, 7.31, 4.67], [6.18, 3.83, 4.34], [9.37, 5.82, 4.67], [7.4, 8.77, 11.77], [2.9, 0.39, 7.87], [2.67, 2.66, 2.3], [12.0, 2.22, 0.55], [9.03, 0.15, 0.55], [6.16, 7.73, 0.91], [10.15, 12.4, 3.94], [10.46, 7.28, 8.26], [1.02, 12.01, 4.58], [4.69, 10.0, 6.47], [6.91, 9.76, 1.83], [8.39, 0.64, 2.75], [11.47, 9.44, 5.33], [8.11, 2.77, 3.69], [11.68, 3.85, 9.96], [6.77, 6.14, 7.44], [3.32, 2.26, 9.19], [2.9, 12.05, 12.25], [3.52, 4.01, 6.11], [12.07, 1.03, 3.82], [9.54, 3.59, 5.34], [11.53, 0.2, 9.41], [2.3, 7.93, 12.2], [8.17, 12.15, 10.26], [1.23, 9.82, 9.34], [12.18, 10.45, 1.2], [9.56, 9.39, 8.64], [10.27, 10.81, 12.53], [10.58, 1.47, 7.72], [5.27, 6.55, 9.19], [9.69, 3.66, 11.23], [0.01, 5.14, 4.03], [5.9, 2.96, 0.96], [5.98, 8.61, 9.99], [2.73, 3.25, 0.02]]}}, "density": {"method": "It's an input.", "g_per_cm3": 2.36}, "pressure": {"method": "The static pressure at that density, in r²SCAN+rVV10 by our DFT code.", "known_error": "It was within 1.5 GPa of VASP's in 19 films. It depends on the quench, and isn't a prediction of a deposited film's stress.", "gpa": 3.5}, "thermal_conductivity": {"method": "Calculated by the harmonic theory of Allen and Feldman, in r²SCAN+rVV10 without spin, by our plane-wave PAW DFT code. That relaxed the cell's atoms again at its volume, to 0.003 eV/Å, and found its force constants by perturbation theory, at 500 eV and the k-point (¼, ¼, ¼). They were interpolated to 4×4×4 wavevectors. The long-ranged forces of the Born charges are left out in this cell, where the filled and empty levels at that k-point, which may be a defect's, lie within 0.5 eV, and the levels there are smeared by 0.05 eV. A mode's diffusivity sums its couplings to the others by the heat flux, and we gave that sum's delta function a Gaussian's standard deviation of 1.1 meV, which is four spacings of the lower half of the modes. The modes have Bose–Einstein statistics, and the structure is frozen at every temperature. Anharmonicity, the long free paths of sound waves, any electrons' heat and a film's interfaces are left out.", "known_error": "It failed its check, and can read far too low. For 17 films of silicon nitride, silicon and carbon at room temperature, it gave a median 0.7 of the measured value, and 0.4 to 1.0 for eight in ten. It told them apart no better than one constant does. Hydrogenated silicon came out at a third of the measured value, and a bulk diamond-like carbon at under a tenth. Three carbon films read 0.8 to 1.5 at room temperature, and 0.4 to 0.9 at 100 K.", "cautions": ["Some of these results are doubtful; see the notes after them."], "at_300_k_w_per_m_k": 0.706, "along_x_y_and_z_at_300_k_w_per_m_k": [0.707, 0.739, 0.671], "by_temperature_w_per_m_k": {"100 K": 0.421, "150 K": 0.551, "200 K": 0.628, "250 K": 0.676, "300 K": 0.706, "400 K": 0.739, "500 K": 0.756, "600 K": 0.766}, "notes_on_the_results": {"cautions": ["In this cell, halving or doubling the Gaussian changes the value at 100 K by 15%."]}}, "run_times": ["r²SCAN+rVV10 relaxation, perturbation theory and Allen–Feldman sums in our DFT code (110 atoms): 1,544 s on 16 vCPUs (AMD EPYC)."]}